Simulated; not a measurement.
{"formula": "C13H10N2O4", "space_group": "Pc", "property": "relaxed structure and formation energy", "method": {"name": "r²SCAN+rVV10", "program": "dft", "known_error": "On molecular and organic crystals with hydrogen in our tests, none with a Hubbard U, it put 14 formation energies 0.1 eV per atom below their measured enthalpies, and made volumes 5% too small, on average. Its competing phases and elements may have used any of our builds. Put on one zero, their energies agreed within 0.13 meV per atom in nine of ten, but about one magnetic run in fifty ended in another state."}, "notes": ["The hull is built from a list of measured and predicted phases of these elements, in the same method. Most of those were relaxed by a learned potential and then loosely by DFT, which in a few left the potential's cell as it was.", "The formation energy leaves out zero-point energy, which matters with so much hydrogen, and in our tests those of compounds rich in N–H bonds lay 0.06 to 0.19 eV per atom below their measured enthalpies.", "The cohesive energy is relative to free atoms, and not to free molecules.", "An organic compound can lie far above the hull and still keep, since its bonds change only over high barriers.", "The groups are judged by their atoms' distances, and leave out bonds to metals.", "A label such as C1 counts that element's sites, in the structure's order.", "The formation energy is relative to graphite, H₂ molecules, O₂ molecules and N₂ molecules.", "Our list of phases has no other structure of this formula, so none was compared.", "In a crystal of molecules, the gap in r²SCAN+rVV10 was typically 35 to 45% narrower than by G₀W₀ in our tests."], "structure": {"cell": {"a": 9.553, "b": 4.806, "c": 11.787, "beta": 93.92}, "sites": [["C", "2a", 0, 0.0274, 0], ["C", "2a", 0.0025, 0.097, 0.6092], ["C", "2a", 0.098, 0.2456, 0.9642], ["C", "2a", 0.2924, 0.4409, 0.5311], ["C", "2a", 0.3029, 0.2812, 0.4328], ["C", "2a", 0.3864, 0.3968, 0.6256], ["C", "2a", 0.4064, 0.078, 0.4311], ["C", "2a", 0.4888, 0.1935, 0.6226], ["C", "2a", 0.4987, 0.0322, 0.5254], ["C", "2a", 0.8075, 0.2759, 0.4406], ["C", "2a", 0.8102, 0.401, 0.5474], ["C", "2a", 0.8994, 0.0647, 0.4175], ["C", "2a", 0.9073, 0.3104, 0.6307], ["H", "2a", 0.0923, 0.1306, 0.7619], ["H", "2a", 0.1883, 0.2667, 0.1218], ["H", "2a", 0.2301, 0.3142, 0.3601], ["H", "2a", 0.3801, 0.5238, 0.7014], ["H", "2a", 0.4135, -0.0482, 0.3554], ["H", "2a", 0.5613, 0.1627, 0.6961], ["H", "2a", 0.5772, 0.1294, 0.0232], ["H", "2a", 0.7368, 0.4363, 0.065], ["H", "2a", 0.8926, -0.0281, 0.3339], ["H", "2a", 0.9134, 0.4071, 0.7139], ["O", "2a", 0.0929, 0.3247, 0.8629], ["O", "2a", 0.096, -0.0118, 0.1907], ["O", "2a", 0.6356, 0.4251, 0.8699], ["O", "2a", 0.7024, 0.2476, 0.2592], ["N", "2a", 0.1893, 0.3549, 0.0436], ["N", "2a", 0.7083, 0.3716, 0.3508]], "relaxed_in": "r²SCAN+rVV10", "before_relaxation": {"source": "a measured one from the Crystallography Open Database", "space_group": "Pc", "cell": {"a": 9.901, "b": 4.782, "c": 12.337, "beta": 97.92}, "sites": [["C", "2a", 0, 0.0077, 0], ["C", "2a", 0.0015, 0.0963, 0.6069], ["C", "2a", 0.0956, 0.221, 0.9643], ["C", "2a", 0.2868, 0.4564, 0.528], ["C", "2a", 0.2989, 0.3201, 0.4307], ["C", "2a", 0.3755, 0.3893, 0.6218], ["C", "2a", 0.3996, 0.1191, 0.4289], ["C", "2a", 0.4753, 0.1904, 0.618], ["C", "2a", 0.4869, 0.053, 0.5217], ["C", "2a", 0.8106, 0.2957, 0.4419], ["C", "2a", 0.8121, 0.4007, 0.547], ["C", "2a", 0.9016, 0.0964, 0.4187], ["C", "2a", 0.9079, 0.2998, 0.628], ["H", "2a", 0.0889, 0.0831, 0.7446], ["H", "2a", 0.1839, 0.2824, 0.1065], ["H", "2a", 0.2403, 0.363, 0.3673], ["H", "2a", 0.3674, 0.4792, 0.6874], ["H", "2a", 0.408, 0.0273, 0.3636], ["H", "2a", 0.5352, 0.1488, 0.6807], ["H", "2a", 0.5534, 0.0835, 0.0194], ["H", "2a", 0.7497, 0.4641, 0.0619], ["H", "2a", 0.8977, 0.0297, 0.3475], ["H", "2a", 0.9106, 0.3686, 0.6988], ["O", "2a", 0.0862, 0.2867, 0.8661], ["O", "2a", 0.0948, 0.0029, 0.1879], ["O", "2a", 0.6408, 0.3979, 0.8726], ["O", "2a", 0.7032, 0.2889, 0.2638], ["N", "2a", 0.1864, 0.3385, 0.0406], ["N", "2a", 0.7112, 0.4015, 0.3533]]}}, "values": {"formation_energy_eV_per_atom": -0.187, "energy_above_hull_meV_per_atom": 314, "cohesive_energy_eV_per_atom": 5.17, "band_gap_eV": 2.08, "gap_is_direct": true, "least_direct_gap_eV": 2.08, "density_g_per_cm3": 1.59, "volume_Å3_per_atom": 9.31, "magnetic_order": "none", "covalent_groups_of_non_metals_per_formula_unit": {"C13H10N2O4": 1}, "dimensions_of_bonding": 0, "is_polar": true, "nearest_neighbours_Å": {"H–N": 1.02, "H–O": 1.02, "C–H": 1.08, "O–N": 1.23, "C–O": 1.25, "C–C": 1.37}, "neighbours": {"C1": "3 C (1 at 1.39, 1 at 1.42 and 1 at 1.49 Å)", "C2": "1 O at 1.33 Å and 2 C at 1.41 and 1.42 Å", "C3": "1 O at 1.25 Å, 1 N at 1.34 Å and 1 C at 1.49 Å", "C4 and C10": "2 C at 1.38 to 1.40 Å and 1 N at 1.40 to 1.45 Å", "C5, C6, C7, C8, C9, C11, C12 and C13": "1 H at 1.08 to 1.09 Å and 2 C at 1.37 to 1.41 Å (C–C–C 119 to 121°)", "H1": "1 O at 1.02 Å, facing 1 O at 1.51 Å (O–H···O 176°)", "H2": "1 N at 1.02 Å, facing 1 O at 1.82 Å (N–H···O 138°)", "H3, H4, H5, H6, H7, H8, H9 and H10": "1 C at 1.08 to 1.09 Å", "O1": "1 C at 1.25 Å", "O2": "1 H at 1.02 Å and 1 C at 1.33 Å", "O3 and O4": "1 N at 1.23 Å", "N1": "1 H at 1.02 Å and 2 C at 1.34 and 1.40 Å (C–N–C 129°)", "N2": "2 O at 1.23 Å (124° apart) and 1 C at 1.45 Å"}, "lowest_mixture_of_other_formulas": [{"formula": "(NH4)2CO3·H2O", "space_group": "Pnma", "share_of_atoms": 0.586, "formation_energy_eV_per_atom": -0.855, "structure_is_from": "OQMD"}, {"formula": "C", "share_of_atoms": 0.414}], "energy_above_that_mixture_meV_per_atom": 314}, "measured": ["Measured at an unlisted temperature: a = 9.901 Å, b = 4.782 Å, c = 12.337 Å and β = 97.92° (Raza et al., Acta Crystallographica E, 2010; COD 2226452). The relaxed volume is 6.7% smaller. In the measured cell, the relaxed fractional coordinates put every atom but H within 0.21 Å of its measured place, and every H within 0.38 Å. A measured place of H is often rough, above all where it was found with X-rays, which hardly see H and put it too near the atom that it is bonded to."], "notes_on_the_results": {"notes": ["DFT reaches this structure both by itself and after a learned potential has taken the relaxation's first steps. No distortion of lower symmetry was looked for, except any that an order of spins or orbitals brings, so the crystal may be unstable against one.", "Its volume ends 7% smaller than in the measured structure from which it began. The calculation leaves out thermal and zero-point expansion.", "The strongest bonds, judged by their lengths, form separate C₁₃H₁₀O₄N₂ groups, and the shortest contact between those is H–O at 1.51 Å. Between atoms other than H it is O–O at 2.53 Å.", "No moments survive from a start with parallel spins.", "The band gap is direct, at the zone-boundary point k = (0.5, 0.5, 0). Here k is in the reciprocal axes of the conventional cell."]}, "run_times": {"relaxation_and_ground_state": ["The learned potential PET-MAD, first guess at the structure, which DFT may not use (58 atoms): 43 s on 4 vCPUs (Intel Xeon).", "r²SCAN+rVV10 single point, 2 runs (58 atoms, 18 k-points, spin-polarised): 13 to 25 s each on 16 vCPUs.", "r²SCAN+rVV10 relaxation, 4 runs (58 atoms): from 25 s (12 k-points, 7 steps) to 82 s (84 k-points, 2 steps) on 16 vCPUs (Intel Xeon), summing to 3.2 min.", "r²SCAN+rVV10 single point with band energies, 3 runs (58 atoms, 24 k-points): from 13 s (bands at 18 k-points) to 47 s (bands at 73 k-points) on 16 vCPUs (Intel Xeon), summing to 88 s.", "Together these used 88 vCPU-minutes."]}}